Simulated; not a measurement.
{"property": "binding of a point defect to a dislocation", "host": "Si", "host_structure": "diamond-cubic", "dislocation": "Lomer edge dislocation", "burgers_vector": "1/2⟨110⟩, 3.85 Å long", "line": "⟨110⟩", "glide_plane": "{001}", "form": "5/7 ring (rings as seen along the line)", "defect": "Ir in place of Si", "series": ["Substitutes for Si, and its vacancy, at the Lomer edge dislocation in Si, by defect", "Ir in place of Si at the dislocations of Si, by dislocation", "Substitutional Ir at the Lomer edge dislocation in diamond-cubic elements, by host"], "definition": "The defect's energy in the perfect crystal less that at its best place found at the core, each over the same cell without it, so that a positive value means attraction. The defect is defined by the atoms added and removed, and may take any shape. The main value has the Fermi level at the middle of each method's own gap, and on each side the charge that HSE06 makes stable there, among those found. The cores' own bands keep their filling.", "cell": "A periodic cell of 560 atoms, 15.4 Å long along the line, has two straight dislocations of opposite sign. Each lies 19 Å from the nearest other, and the cell was strained to cancel its mean stress, except along the line. One dislocation takes the defect.", "method": "Plane-wave PAW DFT in our DFT code, at 0 K, with no vibrations or spin–orbit coupling. Every run has a cutoff of 330 eV (the middle of its fade, and below the program's default for many elements) and Gaussian smearing of 0.01 eV. r²SCAN relaxed the structures, at its own lattice. The values in HSE06 and a dielectric-dependent r²SCAN hybrid (8.5% exact exchange, which is 1/ε∞ in r²SCAN) are single points on those. Each supercell's energy follows our DFT code's search for lower electronic states, magnetic ones included. The reference is a perfect supercell of 576 atoms with the same length along the line. Forces are under 0.02 eV/Å, at the k-point (¼, ¼, ¼). Charged cells have Kumagai and Oba's correction, with r²SCAN's static permittivity (a mean of 11.7), and the two cells are aligned by the potential at the atoms farthest from the cores. A charge counts only where our own test finds its carriers bound to the defect, and not spread through the cell or along a core. A carrier that only a hybrid's own relaxation would trap is missed.", "search": "At the core the learned potential PET-MAD made 65 relaxations, from unlike sites and from random leaps. At each charge of the main search another learned potential relaxed 45 starts. DFT relaxed 19 structures: the lowest of those and some sites picked for their strain or bonding, and at other charges its own lowest. The perfect crystal was searched likewise, with 3 in DFT.", "known_errors": "This kind of calculation missed its small check against measurements. In Si, r²SCAN binds neutral O 44% and neutral B 90% more strongly than measured, and neutral Au 53% more weakly, though measurements average over sites. A weaker check of sites, mostly against images of nitride alloys, passed with 9 of 10: in eight cases in GaN, AlN and diamond (four from one experiment) r²SCAN puts the solute on the observed side of the core, as its size alone would, and in GaN it picks the dislocation that gathers more Al, but not the one that gathers more Mg. Binding energies in other hosts, and the charge levels, are unchecked. In 15 repeats, a cell with 1.8 times the atoms changed r²SCAN's binding by 0.025 eV (3%) on average, and by up to 0.08 eV (20%) for a charged dopant in GaAs. In 5, a longer line changed it by 0.016 eV (1%) on average. In 29 random cases, two searches from different seeds, one twice as wide and neither with exchanges of atoms, gave main values within 0.05 eV in 25. For a vacancy and an interstitial in SiC they differed by 0.6 and 0.7 eV (19 and 66%). In 6 cases the energy at some charge differed by over 0.1 eV, so the other charges and the levels are less sure. On 67 bindings in 14 semiconductors, r²SCAN in VASP differed by 0.024 eV (2%) on average, and at most by 0.18 eV (43%), for Cu in InP. That leaves out five in which VASP ended in another spin state, and those in which it gave no value. In 58 tests of r²SCAN, PBEsol and RPBE on small cells, these settings gave forces within 0.5% of those at 600 eV with the default cores.", "doubts": ["Some of these results are doubtful; see the notes after them."], "charge": {"at_the_core": -1, "in_the_perfect_crystal": 1}, "binding_energy_eV": {"r²SCAN": 0.72, "HSE06": 0.82, "dielectric-dependent r²SCAN hybrid": 0.8}, "by_charge": {"+1": {"r²SCAN at the core": "4 Si at 2.27–2.28 Å, 0.0 μB", "r²SCAN in the perfect crystal": "4 Si at 2.32 Å, 0.0 μB", "binding_eV": {"r²SCAN": 0.29, "HSE06": 0.35}}, "0": {"r²SCAN at the core": "4 Si at 2.24–2.44 Å, 1.0 μB", "r²SCAN in the perfect crystal": "4 Si at 2.31–2.33 Å, 1.0 μB", "binding_eV": {"HSE06": 0.61}}, "−1": {"r²SCAN at the core": "4 Si at 2.24–2.45 Å, 0.0 μB", "r²SCAN in the perfect crystal": "4 Si at 2.29–2.30 Å, 0.0 μB", "binding_eV": {"r²SCAN": 1.15, "HSE06": 1.2}}}, "charge_levels": {"about": "Transitions between the charges that count, in eV above the perfect crystal's valence edge, so with no shallow, hydrogen-like ones. HSE06 has only the charges that r²SCAN makes stable in or near its gap, at the core or in the crystal. The core's are given only within the window in which the clean core stays neutral, as judged by the clean array's bands and by opening a bond to trap two carriers.", "r²SCAN": {"crystal's_gap": 0.77, "in_the_perfect_crystal": {"+1/0": 0.45, "0/−1": 0.76}, "window": [0.21, 0.54], "at_the_core": "none found", "binding_eV_with_the_Fermi_level_at_the_window's_ends": [0.37, 0.93]}, "HSE06": {"crystal's_gap": 1.15, "in_the_perfect_crystal": {"+1/0": 0.61, "0/−1": 0.93}, "window": [0.23, 0.93], "at_the_core": {"+1/−1": 0.34}, "binding_eV_with_the_Fermi_level_at_the_window's_ends": [0.35, 1.2]}}, "by_place": {"about": "r²SCAN's binding at each unlike place that it relaxed, with the charge 0 there and in the perfect crystal. It leaves out 2 where the defect didn't hold that charge or the other dislocation changed, which may be lower. ", "columns": ["x from the core's middle (Å)", "y", "the clean site's volume (% over the crystal's)", "nearest atoms", "binding (eV)"], "rows": [[-8.6, 0.7, 1.3, "4 Si at 2.24–2.44 Å", 0.6], [-4.6, 0.7, 1.9, "4 Si at 2.25–2.45 Å"], [-5.3, 2.1, -0.7, "4 Si at 2.24–2.39 Å", 0.56], [2.8, -0.5, 4.9, "4 Si at 2.26–2.44 Å", 0.45], [-9.6, -7.6, -0.1, "4 Si at 2.28–2.35 Å", 0.2, "between the dislocations"], [0.0, 4.2, -10.9, "4 Si at 2.25–2.28 Å", 0.18], [-1.8, 2.4, -7.1, "4 Si at 2.25–2.34 Å", 0.09]]}, "structures_in_r²SCAN": {"about": "Of the main states. Atoms are given in Å from the guest, with z along the line, and at the core y normal to {001}. The crystal's nearest neighbours are 2.36 Å apart. A Löwdin charge depends on its basis, and suits only a comparison of the two places.", "clean_core": {"period_ang": 3.85, "in_7.70_ang_of_line": {"rings_of_3_4_5_or_7_atoms": {"5": 4, "7": 4}, "atoms_without_their_four_usual_neighbours": {}}, "shortest_and_longest_bonds_ang": {"Si–Si": [2.27, 2.56]}, "least_and_greatest_bond_angle_deg": [96, 129]}, "at_the_core": {"ang_from_the_core's_middle": 4.7, "side": "the extra half-plane's (compressed)", "clean_site's_Voronoi_volume_percent_over_the_crystal's": 1.9, "clean_site's_neighbours": {"Si": 4}, "electron's_potential_energy_at_the_clean_site_over_the_far_atoms'_eV": -0.15, "nearest_atoms": "4 Si at 2.24–2.45 Å", "ang_off_its_site": 0.18, "host_atoms_that_moved_over_0.3_bonds": 0, "Lowdin_charge_e": 0.15, "moment_added_to_the_cell_muB": 0.0, "charge_correction_eV": 0.06, "atoms": ["Ir 0.00 0.00 0.00", "Si -1.89 -1.21 0.00", "Si -0.68 1.36 -1.74", "Si -0.68 1.36 1.74", "Si 2.02 -1.38 0.00", "Si 3.42 0.47 0.00", "Si 0.96 2.96 -1.89", "Si 0.96 2.96 1.89", "Si -1.60 -2.67 1.89", "Si -1.60 -2.67 -1.89", "Si -0.17 0.08 -3.75", "Si -0.17 0.08 3.75", "Si 2.90 1.74 1.89", "Si 2.90 1.74 -1.89", "Si -4.05 0.02 0.00", "Si 2.44 -2.65 1.93", "Si 2.44 -2.65 -1.93"]}, "in_the_perfect_crystal": {"nearest_atoms": "4 Si at 2.32 Å", "ang_off_its_site": 0.0, "host_atoms_that_moved_over_0.3_bonds": 0, "Lowdin_charge_e": 0.17, "moment_added_to_the_cell_muB": 0.0, "charge_correction_eV": 0.06, "atoms": ["Ir 0.00 0.00 0.00", "Si -2.19 -0.78 0.00", "Si 1.10 -0.78 1.89", "Si 1.10 -0.78 -1.90", "Si 0.00 2.32 0.00", "Si -1.12 3.13 1.93", "Si -3.32 0.01 1.93", "Si -1.12 3.13 -1.94", "Si 2.23 3.13 0.00", "Si -3.32 0.01 -1.94", "Si -0.01 0.01 3.84", "Si 3.34 0.01 -1.91", "Si 3.34 0.01 1.91", "Si -2.20 -3.15 0.00", "Si 1.10 -3.15 1.91", "Si -0.01 0.01 -3.85", "Si 1.10 -3.15 -1.91"]}}, "notes_on_the_results": {"doubts": ["So whatever happens over about 5 Å from a core may owe more to the cell than to a lone dislocation."]}, "run_times": ["r²SCAN relaxation of the host alone in the dipole's cell, with a search for lower electronic states, in our DFT code (560 atoms): 302 s on 32 vCPUs (AMD EPYC).", "a search of a defect's sites and shapes, with the learned potential PET-MAD, 2 runs (560 to 576 atoms): 249 to 339 s each on 16 vCPUs (Intel Xeon).", "r²SCAN relaxation of the defect in the dipole's cell, with a search for lower electronic states, in our DFT code, 19 runs (560 atoms): 33 to 77 s each on one H100.", "relaxations with a learned potential, and not DFT, 6 runs (560 to 576 atoms): 3 to 7 s each on one shared H100.", "HSE06 single point of the defect in the dipole's cell, with a search for lower electronic states, in our DFT code, 3 runs (560 atoms): 52 to 56 s each on one H100.", "HSE06 single point of the host alone in the dipole's cell, with a search for lower electronic states, in our DFT code (560 atoms): 49 s on one H100.", "r²SCAN relaxation of carriers that the clean core traps, in the dipole's cell, with a search for lower electronic states, in our DFT code, 2 runs (560 atoms): 529 to 591 s each on 32 vCPUs (AMD EPYC).", "dielectric-dependent r²SCAN hybrid single point of the defect in the dipole's cell, with a search for lower electronic states, in our DFT code (560 atoms): 70 s on one H100.", "dielectric-dependent r²SCAN hybrid single point of the host alone in the dipole's cell, with a search for lower electronic states, in our DFT code (560 atoms): 56 s on one H200.", "r²SCAN relaxation of the host alone in the perfect supercell, with a search for lower electronic states, in our DFT code (576 atoms): 321 s on 32 vCPUs (AMD EPYC).", "r²SCAN relaxation of the defect in the perfect supercell, with a search for lower electronic states, in our DFT code, 3 runs (576 atoms): 34 to 64 s each on one H100.", "HSE06 single point of the defect in the perfect supercell, with a search for lower electronic states, in our DFT code, 3 runs (576 atoms): 54 to 69 s each on one H100.", "HSE06 single point of the host alone in the perfect supercell, with a search for lower electronic states, in our DFT code (576 atoms): 47 s on one H100.", "dielectric-dependent r²SCAN hybrid single point of the defect in the perfect supercell, with a search for lower electronic states, in our DFT code (576 atoms): 73 s on one H100.", "dielectric-dependent r²SCAN hybrid single point of the host alone in the perfect supercell, with a search for lower electronic states, in our DFT code (576 atoms): 56 s on one H200."]}